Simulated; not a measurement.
{"title": "Dissociative adsorption, on bare Ge(100), with buckled dimers (p(2×2)): ZnEt₂ dissociates at its bond to Et", "sort": "dissociative adsorption", "process": "Steps of this sort occur in chemical vapour and atomic layer deposition. These molecules and this surface are one of many combinations that were calculated for comparison, and need not be a working process.", "equation": "ZnEt₂ → ZnEt* + Et*", "notation": "A star marks what is bound to the surface. Et is ethyl.", "surface": "bare Ge(100), with buckled dimers (p(2×2))", "molecules": ["ZnEt₂, diethylzinc (DEZ)"], "series": [{"series": "on several surfaces: ZnEt₂ dissociates at its bond to Et", "what_changes": "the surface", "here": "bare Ge(100), with buckled dimers (p(2×2))"}, {"series": "on bare Ge(100), with buckled dimers (p(2×2)): ZnEt₂ loses one Et after another, the first as it arrives from the gas", "what_changes": "the number of ligands already lost", "here": 0}], "method": {"slab": "The slab was cut from the bulk crystal, with 7 atomic layers and an H-capped back. The lowest 2 layers and their H are held. The cell has r²SCAN+rVV10's own lattice constants. The p(2×2) buckling stands in for the real face's closely related c(4×2). For this record DFT relaxed all but the 32 held atoms of the slab's 72 (Ge₅₆H₁₆), in a periodic cell of 11.31 by 11.31 Å at 90° (1.28 nm²) that is 27.5 Å high.", "dft": "Plane-wave PAW DFT in our DFT code, with a cutoff of 510 eV (around which the plane waves fade out), a 2×2 mesh of k-points shifted from Γ by 0.5 and 0.5 of a step, Gaussian smearing of 0.01 eV and a dipole correction. Each gas is one molecule in a box, at the same cutoff. Structures were converged on r²SCAN+rVV10's own forces, to 0.03 eV/Å unless a doubt says otherwise, by our optimiser, in which a learned potential only chooses the next point. Each energy is then a single point with a search for lower electronic states, magnetic ones included. The values in HSE06-D3(BJ), rev-vdW-DF2 and RPBE are such single points on r²SCAN+rVV10's structures, and not those methods' own minima or saddles. RPBE has no dispersion term, so can put a state that dispersion binds, as it does a large adsorbed molecule, far too high.", "search": "Paths were searched with the potential PET-MAD (PET-MAD-S 1.6, learned from r²SCAN without spin), with D3(BJ) added. From 8 choices of reacting atoms it relaxed 224 poses with the bonds half made, tried to climb from 35 of them to saddles, and drove the bonds from 20 other starts, and found 11 paths, repeats included. The choices were of these sorts: with the molecule's Zn brought to a Ge atom bonded to three Ge, and its C to a Ge atom bonded to three Ge, across the bond between those; with the molecule's Zn brought to a Ge atom bonded to three Ge, and its C to a Ge atom bonded to three Ge. A second learned potential made 168 further searches for saddles and relaxed 200 poses of the adsorbed gas. The path that is given began as the second potential's proposal. One of the lowest paths was then tried in DFT. A lower path, or another reaction altogether, may exist. Any barrier between the gas and the path's start wasn't searched for in DFT."}, "known_errors": ["This sort of step missed our check against measurements. Against 2 measured activation energies of water's and methanol's sticking on Si(001), with zero-point terms added, r²SCAN+rVV10 was off by 0.45 eV on average (123% of their mean size), and too low in each. On the same structures the error was 0.27 eV (74%) in HSE06-D3(BJ), 0.33 eV (92%) in rev-vdW-DF2, 0.15 eV (40%) in RPBE. An apparent activation energy of sticking is only a rough measure of the saddle's energy from the gas. No precursor was checked.", "In 97 random steps of this kind, searched with one potential, a second search with twice the tries found a path more than 0.1 eV lower, or one with no barrier, in 16, where barriers averaged 0.9 eV. Three slower ones hadn't ended, and neither search can find a mechanism that wasn't among its routes.", "On our structures, mostly of non-metals, VASP's single points repeated 133 of r²SCAN+rVV10's barriers to 0.008 eV on average (1% of their mean size), and 159 reaction energies to 0.012 eV (1%). A finer k-mesh moved such values by under 0.01 eV on average (under 1%), and by 0.17 eV at most.", "Energies are electronic ones, extrapolated to no smearing, with no zero-point, thermal or entropy terms and no spin–orbit coupling. They hold for this slab and coverage, and the slab's size wasn't varied for this case."], "reacting_bonds": {"site_and_mechanism": "with the molecule's Zn brought to a Ge atom bonded to three Ge, and its C to a Ge atom bonded to three Ge, across the bond between those", "bonds_to_form": ["Zn73–Ge50", "C75–Ge53"], "bonds_to_break": ["Zn73–C75"], "bonds_free_to_break_or_stay": ["Ge50–Ge53"]}, "outcome": "No barrier was found along this path. DFT followed it downhill to the reacted state. It starts 0.38 eV below the reactants apart, with the gas's nearest atom 3.1 Å from one of the surface's. The gas can also stay whole, as the adsorbed complex, and the barrier from that is unknown.", "values": [{"quantity": "barrier from the path's start to its end", "definition": "No saddle was found, in r²SCAN+rVV10. The other methods didn't test that.", "eV": {"r²SCAN+rVV10": 0.0}}, {"quantity": "adsorption energy", "definition": "The energy of the adsorbed complex less that of the reactants apart. It's negative where the gas binds, before it reacts. Only places near the reacting sites were searched.", "eV": {"r²SCAN+rVV10": -0.88, "HSE06-D3(BJ)": -0.91, "rev-vdW-DF2": -0.65, "RPBE": 0.42}, "agreement": "The slab's 3 methods with dispersion agree on the sign, and span 0.26 eV, or 30% of r²SCAN+rVV10's value. RPBE, without dispersion, has the opposite sign to r²SCAN+rVV10."}, {"quantity": "reaction energy", "definition": "The energy of the path's end less that of the reactants apart. It's negative where the step releases energy. The product is the minimum in which this path ends, and may not be the lowest.", "eV": {"r²SCAN+rVV10": -2.33, "HSE06-D3(BJ)": -2.46, "rev-vdW-DF2": -1.9, "RPBE": -1.01}, "agreement": "The slab's 3 methods with dispersion agree on the sign, and span 0.56 eV, or 24% of r²SCAN+rVV10's value. RPBE, without dispersion, has the same sign as r²SCAN+rVV10."}, {"quantity": "reaction energy to the lowest product found", "definition": "The same equation's energy, to the lowest product of a separate search over sites and conformers, which a learned potential proposed and DFT relaxed. No path to that product was calculated. This case's series take this value. Its route or site, before it relaxed: with the molecule's Zn brought to a Ge atom bonded to three Ge, and its C to a Ge atom bonded to three Ge, across the bond between those. In it Ge49 is bonded to Zn73, Ge42, Ge41 and Ge52; Ge52 is bonded to C82, Ge44, Ge45 and Ge49; Zn73 is bonded to C75 and Ge49; C82 is bonded to H87, H86, C81 and Ge52.", "eV": {"r²SCAN+rVV10": -2.41, "HSE06-D3(BJ)": -2.53, "rev-vdW-DF2": -1.97, "RPBE": -1.09}, "agreement": "The slab's 3 methods with dispersion agree on the sign, and span 0.56 eV, or 23% of r²SCAN+rVV10's value. RPBE, without dispersion, has the same sign as r²SCAN+rVV10."}], "states": {"about": "All of these are r²SCAN+rVV10's, unless a key names another method. An atom's number is its place in the cell, and a bonded neighbour is any atom within about 1.3 times the sum of the covalent radii, which at a saddle can be a mere contact. Energies count from the surface before the step, with any arriving gas far away. Bader's charges are left out where their basins were doubtful, and on a slab with covalent bonds between like atoms, where their signs can mislead. Löwdin's are on another scale, and are too positive by the electrons that their orbitals miss, as their mean shows. A slab's gap and edges are those of the whole thin slab at its k-points, surface states and underside included, so they aren't the material's own. Those points omit Γ, so they can overstate even the slab's gap, and serve only to compare states. Where a molecule has no bound empty level, its LUMO is a state of its box. The dipole is the whole cell's, and is positive where its positive end is on top.", "in_order": [{"state": "the surface before the step", "is": "a minimum", "lengths_Å": {"Ge50–Ge53": 2.53}, "bonded_neighbours_Å": {"Ge50": "Ge47 2.53, Ge42 2.53, Ge53 2.53", "Ge53": "Ge46 2.44, Ge45 2.44, Ge50 2.53"}, "loewdin_charges_e": {"Ge50": -0.09, "Ge53": 0.2, "mean of all atoms": 0.03}, "gap_eV": {"r²SCAN+rVV10": 0.42, "HSE06-D3(BJ)": 0.76}, "band_edges_from_the_vacuum_eV": {"r²SCAN+rVV10": {"highest_filled": -5.0, "lowest_empty": -4.58}, "HSE06-D3(BJ)": {"highest_filled": -5.1, "lowest_empty": -4.34}}, "dipole_e_Å": -0.15}, {"state": "the arriving gas", "is": "a molecule of ZnC₄H₁₀", "lengths_Å": {"Zn73–C75": 1.93}, "bonded_neighbours_Å": {"Zn73": "C75 1.93, C82 1.93", "C75": "H80 1.10, H79 1.10, C74 1.53, Zn73 1.93"}, "loewdin_charges_e": {"Zn73": 1.12, "C75": -0.78, "mean of all atoms": 0.04}, "homo_lumo_gap_eV": {"r²SCAN+rVV10": 5.15, "HSE06-D3(BJ)": 5.59}}, {"state": "the adsorbed complex", "is": "a minimum off the path, the lowest that was found with the gas whole, which may lie at another site", "energy_eV": -0.88, "lengths_Å": {"Zn73–C75": 1.98, "Zn73–Ge50": 2.67, "H76–Ge51": 2.16}, "bonded_neighbours_Å": {"Ge50": "Ge47 2.50, Ge53 2.51, Ge42 2.51, Zn73 2.67", "Ge51": "Ge44 2.45, Ge43 2.45, Ge56 2.56", "Zn73": "C82 1.96, C75 1.98, Ge50 2.67", "C75": "H80 1.09, H79 1.10, C74 1.51, Zn73 1.98", "H76": "C74 1.13"}, "loewdin_charges_e": {"Ge50": -0.27, "Ge51": 0.21, "Zn73": 1.21, "C75": -0.73, "H76": 0.13, "mean of all atoms": 0.03}, "gap_eV": {"r²SCAN+rVV10": 0.5, "HSE06-D3(BJ)": 0.85}, "dipole_e_Å": -0.04}, {"state": "the path's start", "is": "no minimum, but the point from which DFT's free relaxation began, as the potential's search placed it", "energy_eV": -0.38, "lengths_Å": {"Zn73–Ge50": 3.96, "C75–Ge53": 3.95, "Zn73–C75": 1.94, "Ge50–Ge53": 2.54}}, {"state": "the path's end", "is": "a minimum", "energy_eV": -2.33, "lengths_Å": {"Zn73–Ge50": 2.36, "C75–Ge53": 1.98, "Zn73–C75": 4.84, "Ge50–Ge53": 2.51}, "bonded_neighbours_Å": {"Ge50": "Zn73 2.36, Ge42 2.47, Ge47 2.48, Ge53 2.51", "Ge53": "C75 1.98, Ge46 2.47, Ge45 2.47, Ge50 2.51", "Zn73": "C82 1.94, Ge50 2.36", "C75": "H80 1.09, H79 1.09, C74 1.52, Ge53 1.98"}, "loewdin_charges_e": {"Ge50": -0.43, "Ge53": 0.3, "Zn73": 1.07, "C75": -0.46, "mean of all atoms": 0.03}, "gap_eV": {"r²SCAN+rVV10": 0.54, "HSE06-D3(BJ)": 0.89}, "dipole_e_Å": 0.18}]}, "structures": {"about": "Positions in Å of the reacting groups and the atoms that hold them, with the vacuum along +z. The slab is periodic in its plane, so two bonded atoms may be printed a cell apart. The minima and saddles are r²SCAN+rVV10's.", "the path's start": "Ge42 7.23 7.10 14.08; Ge45 9.75 4.21 14.07; Ge46 12.76 7.21 14.07; Ge47 9.87 9.74 14.08; Ge50 8.94 8.04 15.70; Ge53 10.63 6.33 14.87; Zn73 10.89 7.08 19.01; C74 11.70 4.40 18.12; C75 10.52 5.22 18.66; H76 11.45 3.34 18.02; H77 12.03 4.75 17.14; H78 12.57 4.46 18.78; H79 10.18 4.79 19.61; H80 9.66 5.13 17.98; C81 10.75 9.22 20.98; C82 11.30 8.88 19.59; H83 11.14 8.55 21.75; H84 11.00 10.24 21.29; H85 9.66 9.13 21.02; H86 10.91 9.60 18.85; H87 12.39 9.01 19.58", "the path's end": "Ge42 7.17 7.03 13.98; Ge45 9.76 4.29 14.08; Ge46 12.69 7.21 14.07; Ge47 9.94 9.78 13.96; Ge50 9.01 7.95 15.34; Ge53 10.80 6.18 15.29; Zn73 8.04 9.35 16.96; C74 12.33 4.67 17.22; C75 11.26 5.74 17.16; H76 12.60 4.42 18.25; H77 12.01 3.75 16.73; H78 13.25 5.00 16.72; H79 11.59 6.67 17.64; H80 10.34 5.42 17.65; C81 5.63 10.55 18.12; C82 7.15 10.72 18.01; H83 5.36 9.63 18.64; H84 5.17 11.38 18.66; H85 5.15 10.50 17.14; H86 7.40 11.68 17.55; H87 7.61 10.74 19.01"}, "run_times": ["search for the step's paths with the learned potential PET-MAD and D3(BJ) (87 atoms): 4,548 s on 16 vCPUs (AMD EPYC).", "first guesses at the step's saddles with the learned potential PET-MAD and D3(BJ) (87 atoms): 318 s on 16 vCPUs (AMD EPYC).", "searches for saddles and their ends with a learned potential, and not DFT, 3 runs (87 atoms): 40 to 318 s each on one shared H100.", "turning groups about their bonds, with no energies: 2 s on 4 vCPUs (Intel Xeon).", "relaxations with a learned potential, and not DFT, 2 runs (87 atoms): 58 to 69 s each on one shared H100.", "checks of the proposed structures with the learned potential PET-MAD and D3(BJ), 2 runs (87 atoms): 26 to 94 s each on 8 vCPUs (AMD EPYC, Intel Xeon).", "r²SCAN+rVV10 relaxation in our DFT code, with the learned potential PET-MAD choosing the steps, 8 runs (72 to 87 atoms): 51 to 392 s each on 16 vCPUs (AMD EPYC, Intel Xeon).", "r²SCAN+rVV10 single point in our DFT code, with a search for lower electronic states, 10 runs (72 to 87 atoms): 136 to 535 s each on 16 vCPUs (AMD EPYC, AMD EPYC 9755, Intel Xeon).", "r²SCAN+rVV10 relaxation of a molecule in our DFT code, with the learned potential PET-MAD choosing the steps (15 atoms): 26 s on 8 vCPUs (AMD EPYC).", "r²SCAN+rVV10 single point of a molecule in our DFT code, with a search for lower electronic states (15 atoms): 30 s on 8 vCPUs (AMD EPYC).", "r²SCAN+rVV10 search for saddles and their ends in our DFT code, with the learned potential PET-MAD choosing the steps (87 atoms): 1,800 s on 16 vCPUs (Intel Xeon).", "search for the lowest product with the learned potential PET-MAD and D3(BJ) (87 atoms): 516 s on 16 vCPUs (AMD EPYC).", "rev-vdW-DF2 single point in our DFT code, with a search for lower electronic states, 2 runs (72 to 87 atoms): 82 to 188 s each on 16 vCPUs (AMD EPYC).", "RPBE single point in our DFT code, with a search for lower electronic states, 2 runs (72 to 87 atoms): 85 to 168 s each on 16 vCPUs (AMD EPYC, Intel Xeon).", "HSE06-D3(BJ) single point in our DFT code, with a search for lower electronic states (87 atoms): 26 s on one H100.", "rev-vdW-DF2 single point of a molecule in our DFT code, with a search for lower electronic states (15 atoms): 25 s on 8 vCPUs (Intel Xeon).", "RPBE single point of a molecule in our DFT code, with a search for lower electronic states (15 atoms): 13 s on 8 vCPUs (Intel Xeon).", "HSE06-D3(BJ) single point of a molecule in our DFT code, with a search for lower electronic states (15 atoms): 45 s on 8 vCPUs (Intel Xeon).", "HSE06-D3(BJ) single point in our DFT code, with a search for lower electronic states (72 atoms): 24 s on one H200.", "rev-vdW-DF2 single points on 2 structures in our DFT code, with a search for lower electronic states (87 atoms): 313 s on 16 vCPUs (AMD EPYC).", "RPBE single points on 2 structures in our DFT code, with a search for lower electronic states (87 atoms): 475 s on 16 vCPUs (Intel Xeon).", "HSE06-D3(BJ) single points on 2 structures in our DFT code, with a search for lower electronic states (87 atoms): 54 s on one H100.", "r²SCAN+rVV10 force constants by finite differences in our DFT code, 3 runs (72 to 87 atoms): 338 to 5,045 s each on 16 vCPUs (AMD EPYC, Intel Xeon).", "r²SCAN+rVV10 force constants by finite differences in our DFT code (15 atoms): 446 s on 8 vCPUs (Intel Xeon)."]}